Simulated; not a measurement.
{"formula": "Cu3VS4", "space_group": "P-43m", "property": "point defect", "of": {"defect": "S vacancy"}, "method": {"name": "DD-RSH-CAM supercell at one k-point, with the atoms held where r²SCAN left them after a search in PBEsol, and corrected for its size", "program": "VASP 6.6.1, with our DFT code for the band gap and the permittivities, and pydefect 0.10.1 for the correction", "known_error": "Seven anion vacancies' levels were 0.2 eV from measured ones on average."}, "notes": ["Charges from +2 to 0 were calculated, in a supercell of 64 atoms whose images lie 10.8 Å apart. There, at one mean-value k-point, away from Γ, VASP relaxed six defect structures with PBEsol, and then, with r²SCAN, the best at each charge that the defect held. A relaxation stops, often at its first step in the second functional, once it is predicted to gain under 4 meV more in the first or 8 meV in the second, and that gain is counted. One that runs out of steps may have up to 50 meV left. The size correction (after Kumagai and Oba) uses a static permittivity of 7.2.", "The remaining notes are on the crystal's structure and ground state.", "r²SCAN puts Cu's and Ag's filled d levels too high, so such a compound's gap is typically 0.6 to 1.1 eV too narrow, and can close."], "caution": "Some of these results are doubtful; see the notes after them.", "values": {"host_band_gap_eV": 2.66, "stable_charges": [1, 0], "further_charges_may_be_stable": true, "transition_levels": [{"charges": "+1/0", "above_valence_band_eV": 1.0, "below_conduction_band_eV": 1.66}]}, "structure": {"cell": {"a": 5.375}, "sites": [["Cu", "3c", 0, 0.5, 0.5], ["V", "1b", 0.5, 0.5, 0.5], ["S", "4e", 0.2632, 0.2632, 0.2632]], "relaxed_in": "r²SCAN", "starting_structure": "a measured one from the Crystallography Open Database"}, "ground_state": {"method": "r²SCAN", "program": "our DFT code", "energy_above_hull_meV_per_atom": 0, "magnetic_order": "none"}, "notes_on_the_results": {"notes": ["VASP then ran DD-RSH-CAM on three of the defect's structures and on the perfect cell, with the atoms held. Those are the states that were stable in r²SCAN or might become so, and the hybrid hasn't tested any other charge. The valence-band top is the perfect cell's highest level, moved by r²SCAN's step from its k-point to the true top, and the gap of 2.7 eV is DD-RSH-CAM's by our DFT code. DD-RSH-CAM's share of exact exchange falls from 100% at short range to 15% at long range, which is the inverse of the crystal's electronic permittivity, and is half way between at 0.4 Å. Where a band edge is made of d levels whose shell isn't full, DD-RSH-CAM's gap can be far too wide: by 1 to 3 eV in the monoxides from MnO to NiO (Liu et al., 2020, J. Phys.: Condens. Matter 32, 015502). In our tests it is 0.7 eV too wide in TiO₂, whose shell is empty, and in LiCoO₂, whose cobalt has no moment, it is 6.5 eV where HSE06 gives 4.2. In our tests DD-RSH-CAM gives Cu₂O its measured gap, but makes those of CuCl, CuBr and CuI 0.5 to 0.8 eV too wide.", "As the Fermi level rises through the gap, the defect's charge goes from +1 to 0. (+1/0) lies 1.00 eV above the valence-band top and 1.66 eV below the conduction-band bottom. No negative state was found to be stable in the gap.", "Counting from the valence-band top, the study from r²SCAN's energies, in HSE06's gap of 2.0 eV, has (+1/0) at 0.92 eV. That puts (+1/0) 1.11 eV below HSE06's conduction-band bottom.", "At a charge of +1, with one unpaired electron and 67% of the atoms' spin on one V, its nearest V (at first 2.20 Å away) moves about 0.1 Å outwards, and its 3 nearest Cu (at first 2.29 Å away) move about 0.45 Å outwards. At a charge of 0, its nearest V (at first 2.20 Å away) moves about 0.2 Å outwards, and its 3 nearest Cu (at first 2.29 Å away) move about 0.05 Å outwards.", "At a charge of 0, DD-RSH-CAM leaves a force of 1.0 eV/Å, net of any in the perfect cell, on an atom, so that state might gain up to some tenths of an eV by relaxing.", "No run was made at a negative charge, since the search stops where PBEsol shows no level of the defect's own for more electrons, so such a state isn't ruled out."]}, "run_times": {"this_property": ["Our DFT code, r²SCAN DFPT permittivity and Born charges with their ground state (8 atoms, 5×5×5 k-mesh, further k-points of its own for the field's response): 15 s on 4 vCPUs (AMD EPYC).", "Our DFT code, RPA@r²SCAN dielectric matrix at one q-point with its ground state (8 atoms, 4 k-points, 648 empty bands, 150 eV screening cutoff): 11 s on 16 vCPUs (AMD EPYC).", "Our DFT code, DD-RSH-CAM single point (8 atoms, 5×5×5 k-mesh): 27 s on 16 vCPUs (AMD EPYC).", "Our DFT code, DD-RSH-CAM's screened stand-in single point with band energies (8 atoms, 5×5×5 k-mesh, bands at 4 k-points): 74 s on 16 vCPUs (AMD EPYC).", "Our DFT code, r²SCAN single point (8 atoms, 54 k-points): 7 s on 4 vCPUs (AMD EPYC).", "Our DFT code, HSE06 single point with band energies (8 atoms, 5×5×5 k-mesh, bands at 4 k-points): 64 s on 16 vCPUs (AMD EPYC).", "Our DFT code, r²SCAN single point with band energies (8 atoms, 128 k-points, bands at 4 k-points): 7 s on 4 vCPUs (AMD EPYC).", "Our DFT code, r²SCAN DFPT Γ-point phonons, permittivity and Born charges with their ground state (8 atoms, 5×5×5 k-mesh, further k-points of its own for the field's response): 19 s on 16 vCPUs (AMD EPYC).", "pydefect, finite-size charge corrections, 8 runs: 2 to 3 s each on 4 vCPUs, summing to 17 s.", "Its runs, timed or not, include those on the perfect crystal, and the semilocal search for the defect's structures."]}}